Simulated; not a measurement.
{"title": "The resistivity that dilute I adds to Ta", "method": "Plane-wave PAW DFT in our DFT code, at 570 eV with a Fermi–Dirac smearing of 0.1 eV. In a small cell of 64 sites, r²SCAN relaxed each defect from one or more shaken starts with no symmetry, and the lowest end was searched for lower electronic and magnetic states in each functional but LAK, which is run without spin, and only where r²SCAN finds no moment. A moment that gains under 0.01 eV is dropped. That form, and up to two within 0.2 eV of it, were then relaxed with their symmetry held in a large cell of 216 sites at the crystal's own lattice, which chose between them. The resistivity is that of a lone defect in the infinite metal, to all orders in the large cell's self-consistent potential (on 4×4×4 k-points), and is averaged over its equivalent sites and orientations. One at.% is one defect for each 100 of the crystal's atoms. PBEsol, RPBE and LAK take the same structure, scaled to their own volume of the crystal. It's the cold, dilute limit, with no phonons, clusters or Kondo effect, and with no spin–orbit coupling unless that is named.", "our tests": "In our r²SCAN tests on about ten symmetric defects in six good metals, a denser mesh or a smearing of 0.04 eV changed the resistivity by at most 2%, and a cell of half the size by at most 4% (or 5% for one very weak scatterer). On 28 impurities' places, about twice as many fresh starts of the same kinds found nothing lower by more than about 0.01 eV, but other kinds of start often did. The functionals' spread is no bound on the error. Where H, B, C, N, O, F, P, S, Cl or Ar stands for a host atom, it was also searched from farther off that site. That found a lower form or pair at about one site in five, as their records say. Other guests had that search only in a few roomy hosts. About 600 of the searched sites also had a wider search in VASP, which led to a still lower form or pair at about 4% of them, so some of the rest probably have one too.", "lab check": "This method passed its lab check on elemental metals. The main method differed from the measured residual resistivities of 67 solutes and vacancies, in 12 elemental metals, by 30% on average, where our limit for passing is 35%. The 6 vacancies were off by a factor of 1.6 on average (5 too high), and the 12 solutes in cobalt by a factor of 1.6 on average (11 too low). The worst was a magnetic solute, too low by a factor of 4.9 in r²SCAN, but within a quarter in three other functionals. The main method differed from 6 less certain values, among them Ru's only two, by a factor of 2.3 on average. We found no measurement for Rh, Ir or a compound.", "host": {"formula": "Ta", "structure": "bcc", "space group": "Im-3m (229)", "a, b and c in r²SCAN, Å": [3.305, 3.305, 3.305]}, "defects": [{"defect": "I on the Ta site", "the added resistivity in the dilute limit, in µΩ·cm per at.%, as a mean over directions": {"r²SCAN": 6.86, "PBEsol": 6.42, "RPBE": 6.89, "LAK": 7.58}, "the methods' range, as % of their mean": 17, "that resistivity from the small cell, in r²SCAN": {"relaxed": 6.69, "with the host's atoms left on their sites": 5.5, "relaxed, with spin–orbit coupling": 6.69}, "the relaxed defect, in r²SCAN": {"nearest atoms' distances from it, Å (and those of their sites in the perfect crystal)": ["8 Ta at 2.94 (2.86)", "6 Ta at 3.34 (3.31)"], "largest move of a host atom, Å": 0.08, "swelling of the crystal at a fixed number of sites, Å³, from the stress": 4.2, "Bader charge, e": -0.92}, "search": {"starts": 1}}], "series": ["The resistivity of I in place of an atom in conductors for wiring", "The resistivity of foreign atoms on the Ta site of Ta"], "structures, in r²SCAN": {"crystal": {"primitive vectors, Å": [[-1.6527, 1.6527, 1.6527], [1.6527, -1.6527, 1.6527], [1.6527, 1.6527, -1.6527]], "atoms, Å": ["Ta 0 0 0"], "supercell, in primitive vectors": [[6, 0, 0], [0, 6, 0], [0, 0, 6]]}, "I on the Ta site": {"place in the crystal, Å": [0.0, 0.0, 0.0], "nearest atoms, from there": ["I 0 0 0", "Ta 1.696 1.696 -1.696", "Ta -1.696 -1.696 1.696", "Ta 1.696 -1.696 1.696", "Ta -1.696 1.696 -1.696", "Ta -1.696 1.696 1.696", "Ta 1.696 1.696 1.696", "Ta 1.696 -1.696 -1.696", "Ta -1.696 -1.696 -1.696", "Ta 3.336 0 0", "Ta -3.336 0 0", "Ta 0 3.336 0", "Ta 0 0 3.336", "Ta 0 -3.336 0", "Ta 0 0 -3.336", "Ta 0 -3.307 3.307", "Ta 0 3.307 -3.307", "Ta -3.307 0 3.307", "Ta 3.307 3.307 0", "Ta 3.307 0 3.307", "Ta -3.307 3.307 0", "Ta 0 3.307 3.307", "Ta 0 -3.307 -3.307", "Ta 3.307 0 -3.307", "Ta 3.307 -3.307 0", "Ta -3.307 0 -3.307", "Ta -3.307 -3.307 0"]}}, "run_times": ["r²SCAN relaxation of the perfect crystal in our DFT code (1 atoms): 8 s on 8 vCPUs (AMD EPYC).", "r²SCAN relaxations from several starts, without symmetry, in our DFT code (64 atoms): 2,317 s on 16 vCPUs (AMD EPYC 9755).", "r²SCAN search for lower electronic states in our DFT code, in which at least one calculation stopped for want of memory: 999 s on 16 vCPUs (Intel Xeon 6975P-C).", "r²SCAN search for lower electronic states in our DFT code (64 atoms): 61 s on one H100.", "PBEsol stresses of the perfect crystal, for its volume, in our DFT code (1 atoms): 8 s on 8 vCPUs (AMD EPYC).", "PBEsol search for lower electronic states in our DFT code (64 atoms): 561 s on 16 vCPUs (AMD EPYC 9755).", "RPBE stresses of the perfect crystal, for its volume, in our DFT code (1 atoms): 8 s on 8 vCPUs (AMD EPYC).", "RPBE search for lower electronic states in our DFT code, in which at least one calculation stopped for want of memory: 724 s on 16 vCPUs (Intel Xeon 6975P-C).", "RPBE search for lower electronic states in our DFT code (64 atoms): 38 s on one H100.", "r²SCAN relaxation in our DFT code (216 atoms): 588 s on 16 vCPUs (Intel Xeon 6975P-C).", "r²SCAN residual resistivity in our DFT code, in which at least one calculation stopped for want of memory: 795 s on 16 vCPUs (Intel Xeon 6975P-C).", "r²SCAN residual resistivity in our DFT code (216 atoms): 41 s on one H100.", "PBEsol residual resistivity in our DFT code, in which at least one calculation stopped for want of memory: 712 s on 16 vCPUs (Intel Xeon 6975P-C).", "PBEsol residual resistivity in our DFT code (216 atoms): 29 s on one H100.", "RPBE residual resistivity in our DFT code, in which at least one calculation stopped for want of memory: 869 s on 16 vCPUs (AMD EPYC 9755).", "RPBE residual resistivity in our DFT code (216 atoms): 30 s on one H100.", "LAK stresses of the perfect crystal, for its volume, in our DFT code (1 atoms): 8 s on 8 vCPUs (AMD EPYC).", "LAK residual resistivity in our DFT code, in which at least one calculation stopped for want of memory: 364 s on 16 vCPUs (AMD EPYC 9755).", "LAK residual resistivity in our DFT code (216 atoms): 46 s on one H100.", "r²SCAN residual resistivity in our DFT code, 2 runs (64 atoms): 101 to 138 s each on 16 vCPUs (AMD EPYC 9755, Intel Xeon 6975P-C).", "r²SCAN+SOC residual resistivity in our DFT code (64 atoms): 946 s on 16 vCPUs (Intel Xeon 6975P-C).", "r²SCAN single point on the perfect supercell in our DFT code, 2 runs (64 to 216 atoms): 75 to 311 s each on 16 vCPUs (Intel Xeon, Intel Xeon 6975P-C).", "PBEsol single point on the perfect supercell in our DFT code (216 atoms): 241 s on 16 vCPUs (Intel Xeon 6975P-C).", "RPBE single point on the perfect supercell in our DFT code (216 atoms): 141 s on 16 vCPUs (AMD EPYC).", "r²SCAN stresses of the perfect crystal, for its volume, in our DFT code (1 atoms): 9 s on 8 vCPUs (AMD EPYC)."]}